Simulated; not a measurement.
{"formula": "ThOS", "space_group": "P4/nmm", "property": "relaxed structure and ground state", "method": {"name": "PBE", "program": "dft", "in_general": "The crystal is relaxed with density functional theory in a plane-wave PAW code, using PBE, a GGA functional, with spin. DFT starts from a learned potential's guess (PET-MAD or PET-OMat) where that lies near the starting structure, and from the starting structure too where the guess goes far. A few collinear magnetic orders are tried wherever a moment survives, and the relaxation keeps the starting symmetry unless such an order lowers it. All this is at 0 K, for perfectly ordered crystals, without zero-point energy, spin–orbit coupling, a Hubbard U or long-range dispersion forces."}, "notes": ["Thorium has no stable isotope, so this crystal is radioactive."], "values": {"volume_Å3_per_atom": 17.9, "density_g_per_cm3": 8.66, "formation_energy_eV_per_atom": -3.029, "band_gap_eV": 1.13, "least_direct_gap_eV": 1.13, "magnetic_order": "none"}, "structure": {"origin_choice": 2, "cell": {"a": 3.978, "c": 6.787}, "sites": [["Th", "2c", 0.25, 0.25, 0.1998], ["O", "2a", 0.75, 0.25, 0], ["S", "2c", 0.25, 0.25, 0.6381]], "relaxed_in": "PBE", "starting_structure": "a measured one from the Crystallography Open Database", "before_relaxation": {"space_group": "P4/nmm", "origin_choice": 2, "cell": {"a": 3.958, "c": 6.747}, "sites": [["Th", "2c", 0.25, 0.25, 0.2008], ["O", "2a", 0.75, 0.25, 0], ["S", "2c", 0.25, 0.25, 0.6383]]}}, "measured": ["Measured at 100 K: a = 3.958 Å and c = 6.747 Å (Koscielski et al., Inorganic Chemistry, 2012; COD 4329799). The relaxed volume is 1.6% larger. In the measured cell, the relaxed fractional coordinates put every atom within 0.01 Å of its measured place."], "notes_on_the_results": {"notes": ["Relaxed ThOS: space group P4/nmm, 6 atoms in the primitive cell, 17.90 Å³ per atom, 8.66 g/cm³", "Neighbours: Th has 4 O at 2.41 Å and 5 S (1 at 2.97 and 4 at 3.02 Å) [1 more S at 3.81 Å]. O has 4 Th at 2.41 Å. S has 5 Th (1 at 2.97 and 4 at 3.02 Å). The shortest Th–Th distance is 3.91 Å.", "Formation energy: −3.029 eV per atom, from fcc Th (space group Fm-3m), O₂ molecules and orthorhombic S₈ (space group Fddd).", "Magnetism: no moments survive from a start with parallel spins.", "Band gap (PBE): 1.13 eV, direct, at Γ."]}, "run_times": {"this_calculation": ["PBE single point, 2 runs (6 atoms): 6 s (384 k-points) and 15 s (96 k-points, spin-polarised) on 4 vCPUs.", "PBE relaxation (6 atoms, 96 k-points, 7 steps): 21 s on 4 vCPUs (Intel Xeon).", "PBE single point with band energies, 2 runs (6 atoms, 96 k-points): 5 s (bands at 3 k-points) and 10 s (bands at 78 k-points) on 4 vCPUs (AMD EPYC).", "Together these used 3.8 vCPU-minutes."]}}